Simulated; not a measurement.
{"formula": "LiSbF6", "space_group": "R-3", "property": "point defect", "of": {"defect": "O on F's site"}, "method": {"name": "r²SCAN supercell at one k-point, searched from several starting structures in PBEsol, corrected for its size, and set against HSE06's band edges", "program": "VASP 6.6.1, with our DFT code for the band edges and the permittivity, and pydefect 0.10.1 for the correction", "known_error": "Twenty-four acceptors' levels were 0.26 eV from measured ones on average, and mostly too deep; formation energies were 0.5 eV off for Schottky and Frenkel pairs, nearly all in halides, and a like calculation of neutral oxygen vacancies was 0.8 eV off."}, "notes": ["Charges from +1 to −1 were calculated, in a supercell of 64 atoms whose images lie 10.2 Å apart. There, at one mean-value k-point, away from Γ, VASP relaxed eleven defect structures with PBEsol, and then, with r²SCAN, the best at each charge that the defect held. A relaxation stops, often at its first step in the second functional, once it is predicted to gain under 4 meV more in the first or 8 meV in the second, and that gain is counted. One that runs out of steps may have up to 50 meV left. The size correction (after Kumagai and Oba) uses a static permittivity of 4.7 to 5.2 by axis.", "Each charge's spin was chosen at a k-point that splits degenerate levels, and in PBEsol unless another came close there, so a higher one may be the true one. Only the nearest neighbours are listed, so longer bonds may be left out. HSE06 often makes so wide a gap too narrow, by a few tenths of an eV or, in the widest, by over 2 eV, so levels may lie further from one edge or both than is given, and one just inside the true gap may be missed. The edges' error also passes into the formation energies of charged states, and of those with a shallow or localised carrier.", "The remaining notes are on the crystal's structure and ground state.", "The gap of a halide in r²SCAN is typically 25 to 35% too narrow, by our tests."], "caution": "The crystal's structure or ground state is in some doubt; see the notes after the results.", "values": {"host_band_gap_eV": 7.76, "stable_charges": [1, 0, -1], "transition_levels": [{"charges": "+1/0", "above_valence_band_eV": 1.99, "below_conduction_band_eV": 5.78}, {"charges": "0/-1", "above_valence_band_eV": 5.09, "below_conduction_band_eV": 2.67}], "formation_energy_with_fermi_level_at_valence_band_top_eV": {"+1": 0.01, "0": 1.99, "-1": 7.09}, "formation_energy_with_fermi_level_in_mid_gap_eV": 1.99, "growth_for_these_energies": {"favours_the_defect": "most", "chemical_potentials_from_elements_at_0_K_eV": {"O": -1.1, "F": -2.63}, "in_equilibrium_with": ["O₂ gas at 1000 K and 1 bar", "solid LiF from the Materials Project", "solid LiSb₃O₈ from the Materials Project"]}, "unpaired_electrons": {"+1": 2, "0": 1, "-1": 0}, "capture_of_a_carrier": {"charge_before": -1, "captures": "hole", "zero_phonon_line_eV": 5.09, "relaxation_energy_eV": 1.65, "mean_phonon_energy_meV": 66, "huang_rhys_factor": 25.1, "classical_barrier_to_nonradiative_capture_eV": 1.79, "emission_peak_if_radiative_eV": 3.44, "emission_width_at_300_K_eV": 0.84}}, "structure": {"cell": {"a": 5.09, "c": 13.609}, "sites": [["Li", "3a", 0, 0, 0], ["Sb", "3b", 0, 0, 0.5], ["F", "18f", 0.0113, 0.3856, 0.2471]], "relaxed_in": "r²SCAN", "starting_structure": "a calculated one from the Materials Project"}, "ground_state": {"method": "r²SCAN", "program": "our DFT code", "energy_above_hull_meV_per_atom": 0, "magnetic_order": "none"}, "notes_on_the_results": {"notes": ["Aligned by the mean electrostatic potential, HSE06's valence-band top lies 1.16 eV below r²SCAN's, and its conduction-band bottom 0.48 eV above r²SCAN's, whose gap is 6.12 eV with the supercell's settings. These values leave out spin–orbit coupling, which hardly changes the ground state's gap. Unless it is said below, a deep level stays put while those edges move, so its depth changes by that edge's shift.", "At a charge of −1, it has 1 Li at 1.83 Å and 1 Sb at 1.83 Å, where F had 1 Sb at 1.89 Å and 1 Li at 2.01 Å. At a charge of 0, with one unpaired electron and 92% of the atoms' spin on one O, it has 1 Sb at 1.96 Å and 1 Li at 2.05 Å, where F had 1 Sb at 1.89 Å and 1 Li at 2.01 Å. At a charge of +1, with two unpaired electrons and 88% of the atoms' spin on one O, it has 1 Li at 2.20 Å, 1 Sb at 2.21 Å and 4 F at 2.50 to 2.66 Å, where F had 1 Sb at 1.89 Å, 1 Li at 2.01 Å and 2 F at 2.68 Å, and lies 0.3 Å off the site.", "At a charge of −1 the defect can capture a hole from the valence-band top, which frees 5.09 eV. The atoms then move, by 2.6 amu^½ Å in mass-weighted distance, and give 1.65 eV to phonons, so the emission peaks at 3.44 eV. Of that relaxation, 0.62 eV is the correction for the cell's size, mostly for the ions' polarisation beyond it. The motion and its forces are only those within the cell. By the forces that set off that motion, the phonons' mean energy is 66 meV, and so the Huang–Rhys factor is 25. That makes the band 0.78 eV wide at half its height in the cold, and 0.84 eV at 300 K. The two states' parabolas cross 1.8 eV up, which is the classical barrier to capture without light. Any error in HSE06's gap passes into these energies. Stiff modes rule the phonons' mean energy, so the Huang–Rhys factor is a lower bound. The hole is taken from its band's edge, though by this method it first traps itself in this crystal, by 1.75 eV, which would lower the zero-phonon line by as much. In our tests in GaN, this method's emission peaks were 0.15 to 0.9 eV too low.", "F₂ and O₂ are taken as no richer than at 1000 K and 1 bar, and all else is at 0 K. With the Fermi level less than 0.68 eV below the conduction-band bottom its energy is below zero, so it would form until it had pushed the Fermi level back.", "The remaining notes are on the crystal's structure and ground state.", "Learned potentials relaxed some other structures of this formula and put them higher, and DFT didn't calculate them, so one may still be lower."]}, "run_times": {"this_property": ["Our DFT code, r²SCAN single point (8 atoms, 98 k-points): 5 s on 4 vCPUs (AMD EPYC).", "Our DFT code, HSE06 single point with band energies (8 atoms, 4×4×4 k-mesh, bands at 1 k-point): 11 s on 16 vCPUs (AMD EPYC).", "Our DFT code, r²SCAN single point with band energies (8 atoms, 6×6×6 k-mesh, bands at 4 k-points): 4 s on 4 vCPUs (AMD EPYC).", "Our DFT code, r²SCAN DFPT Γ-point phonons, permittivity and Born charges with their ground state (8 atoms, 98 k-points, further k-points of its own for the field's response): 11 s on 16 vCPUs (AMD EPYC).", "pydefect, finite-size charge corrections, 11 runs: 2 to 3 s each on 4 vCPUs (AMD EPYC), summing to 25 s.", "Its runs, timed or not, include those on the perfect crystal, and any on an element, but not those behind its hull of competing phases."]}}